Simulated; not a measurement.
{"formula": "Li2CN2", "space_group": "I4/mmm", "property": "point defect", "of": {"defect": "interstitial Li"}, "method": {"name": "DD-RSH-CAM supercell at one k-point, with the atoms held where r²SCAN left them after a search in PBEsol, and corrected for its size", "program": "VASP 6.6.1, with our DFT code for the band gap and the permittivities, and pydefect 0.10.1 for the correction"}, "notes": ["Charges from +1 to −1 were calculated, in a supercell of 80 atoms whose images lie 10.3 Å apart. There, at one mean-value k-point, away from Γ, VASP relaxed five defect structures with PBEsol, and then, with r²SCAN, the best at each charge that the defect held. A relaxation stops, often at its first step in the second functional, once it is predicted to gain under 4 meV more in the first or 8 meV in the second, and that gain is counted. One that runs out of steps may have up to 50 meV left. The size correction (after Kumagai and Oba) uses a static permittivity of 4.0 to 7.0 by axis.", "Only its likeliest places were calculated, so a lower one may have been missed. Only the nearest neighbours are listed, so longer bonds may be left out.", "The remaining notes are on the crystal's structure and ground state.", "The gap in r²SCAN is typically 20 to 30% too narrow, by our tests."], "caution": "The crystal's structure or ground state is in some doubt; see the notes after the results.", "values": {"host_band_gap_eV": 6.9, "stable_charges": [1, 0], "further_charges_may_be_stable": true, "transition_levels": [{"charges": "+1/0", "above_valence_band_eV": 5.64, "below_conduction_band_eV": 1.26}]}, "structure": {"cell": {"a": 3.656, "c": 8.705}, "sites": [["Li", "4d", 0, 0.5, 0.25], ["C", "2a", 0, 0, 0], ["N", "4e", 0, 0, 0.141]], "relaxed_in": "r²SCAN", "starting_structure": "a measured one from the Crystallography Open Database"}, "ground_state": {"method": "r²SCAN", "program": "our DFT code", "energy_above_hull_meV_per_atom": 0, "magnetic_order": "none"}, "notes_on_the_results": {"notes": ["VASP then ran DD-RSH-CAM on three of the defect's structures and on the perfect cell, with the atoms held. Those are the states that were stable in r²SCAN or might become so, and the hybrid hasn't tested any other charge. The valence-band top is the perfect cell's highest level, moved by r²SCAN's step from its k-point to the true top, and the gap of 6.9 eV is DD-RSH-CAM's by our DFT code. DD-RSH-CAM's share of exact exchange falls from 100% at short range to 38% at long range, which is the inverse of the crystal's electronic permittivity, and is half way between at 0.4 Å.", "As the Fermi level rises through the gap, the defect's charge goes from +1 to 0. (+1/0) lies 5.64 eV above the valence-band top and 1.26 eV below the conduction-band bottom. No negative state was found to be stable in the gap (but no starting structure put a second electron into the first one's distortion).", "Counting from the valence-band top, the study from r²SCAN's energies, in HSE06's gap of 4.9 eV, has (+1/0) at 3.15 eV. That puts (+1/0) 1.74 eV below HSE06's conduction-band bottom. That study's energy at a charge of 0 isn't plain r²SCAN's, whose self-interaction tends to spread a carrier. The trapped electron's energy is taken from its orbital, as calculated in the same structure without that carrier. Not all of that study's levels are settled.", "At a charge of +1, it has 5 N at 2.16 to 2.42 Å and 4 Li at 2.38 Å. At a charge of 0, with one unpaired electron and 32% of the atoms' spin on one Li, it has 4 N at 2.24 to 2.67 Å, 4 Li at 2.30 to 2.56 Å and 2 C at 2.48 to 2.54 Å.", "With self-interaction taken out, the study in r²SCAN traps an electron 1.74 eV from the conduction-band bottom, at a charge of 0. Methods can differ by half an eV or more on such a carrier, even on one structure.", "The remaining notes are on the crystal's structure and ground state.", "Learned potentials relaxed some other structures of this formula and put them higher, and DFT didn't calculate them, so one may still be lower."], "on_the_method": {"known_error": "This sort of defect wasn't checked systematically, but donors' levels deeper than 0.1 eV were 0.4 eV from measured ones on average, and anion vacancies' 0.2 eV."}}, "run_times": {"this_property": ["Our DFT code, r²SCAN DFPT permittivity and Born charges with their ground state (5 atoms, 147 k-points, further k-points of its own for the field's response): 6 s on 4 vCPUs (AMD EPYC).", "Our DFT code, RPA@r²SCAN dielectric matrix at one q-point with its ground state (5 atoms, 9 k-points, 522 empty bands, 150 eV screening cutoff): 4 s on 4 vCPUs (AMD EPYC).", "Our DFT code, DD-RSH-CAM single point (5 atoms, 75 k-points): 6 s on 16 vCPUs (AMD EPYC).", "Our DFT code, DD-RSH-CAM's screened stand-in single point with band energies (5 atoms, 75 k-points, bands at 1 k-point): 11 s on 16 vCPUs (AMD EPYC).", "Our DFT code, r²SCAN single point (5 atoms, 147 k-points): 4 s on 4 vCPUs (AMD EPYC).", "Our DFT code, HSE06 single point with band energies (5 atoms, 75 k-points, bands at 1 k-point): 4 s on 16 vCPUs (AMD EPYC).", "Our DFT code, r²SCAN single point with band energies (5 atoms, 432 k-points, bands at 4 k-points): 5 s on 4 vCPUs (AMD EPYC).", "Our DFT code, r²SCAN DFPT Γ-point phonons, permittivity and Born charges with their ground state (5 atoms, 147 k-points, further k-points of its own for the field's response): 12 s on 4 vCPUs (AMD EPYC).", "pydefect, finite-size charge corrections, 10 runs: 2 to 4 s each on 4 vCPUs (AMD EPYC), summing to 28 s.", "Its runs, timed or not, include those on the perfect crystal, and the semilocal search for the defect's structures."]}}